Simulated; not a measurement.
{"series": "Ions by the loss of Br from HfCp₃₋ₙBrₙ, in the gas", "what_changes": "the number of Cp ligands that Br replaces, n", "about": "These values are gathered from the members' own records, and the series may have further members that aren't given here. A pair of members is compared in the methods that have both. The methods disagree on it if two put it in opposite orders, each by more than any stated margin, and it's otherwise too close to tell if one is within that margin. Signs are counted likewise. A percentage is null where the mean size is within the margin. Agreement between methods doesn't show that they're right.", "quantities": [{"quantity": "the threshold at 0 K of dissociative attachment, with the electron on what is lost, in eV", "methods_and_checks": ["A threshold is the least energy that an electron has to bring for the parts at rest, with no barrier or resonance calculated, and a negative one means that the step gives out energy. Single points in PySCF, in a triple-zeta basis with diffuse functions (quadruple zeta for CCSD(T)), on ωB97X-D3(BJ) structures, with a shared spin–orbit shift and, unless the value is vertical, zero-point energy. A member may never have been made. Each ion has the lowest form that any start reached. Other isomers weren't searched for, and may lie lower. Thresholds of attachment aren't checked against measurements."], "members": [{"member": "e⁻ + HfCp2Br → HfCp2 + Br⁻", "note": "The singlet of HfCp2 lies too close to its triplet to be sure of its spin.", "ωB97M-V": 1.57, "PBE0-D3(BJ)": 1.49, "r²SCAN-D4": 1.46, "B2GP-PLYP-D3(BJ)": 1.67}, {"member": "e⁻ + HfCpBr2 → HfCpBr + Br⁻", "note": "The methods disagree on the spin of HfCpBr: the triplet is lower in r²SCAN-D4, by up to 0.04 eV. The relaxed HfCpBr is taken as the singlet in every method. In ωB97M-V, HfCpBr is a mixture of spins (⟨S²⟩ is 0.48, against 0.00 for a pure singlet), and no energy is corrected for that.", "ωB97M-V": 1.21, "PBE0-D3(BJ)": 1.35, "r²SCAN-D4": 1.4, "B2GP-PLYP-D3(BJ)": 1.45, "CCSD(T)": 1.3}, {"member": "e⁻ + HfBr3 → HfBr2 + Br⁻", "note": "In ωB97M-V, HfBr2 is a mixture of spins (⟨S²⟩ is 0.19, against 0.00 for a pure singlet), and no energy is corrected for that.", "ωB97M-V": 1.05, "PBE0-D3(BJ)": 1.3, "r²SCAN-D4": 1.41, "B2GP-PLYP-D3(BJ)": 1.32, "CCSD(T)": 1.16}], "agreement": {"margin": 0.05, "all methods": {"on_each_member's_sign": {"agree": 3, "disagree": 0}, "on_each_pair's_order": {"agree": 1, "disagree": 0, "too_close_to_tell": 2}}, "PBE0-D3(BJ) against ωB97M-V": {"on_each_member's_sign": {"agree": 3, "disagree": 0}, "on_each_pair's_order": {"agree": 2, "disagree": 0, "too_close_to_tell": 1}, "mean_difference": 0.103, "mean_absolute_difference_as_percent_of_the_mean_size": 12.3, "mean_absolute_difference_in_changes_between_members_as_percent_of_their_mean_size": 63.5}, "r²SCAN-D4 against ωB97M-V": {"on_each_member's_sign": {"agree": 3, "disagree": 0}, "on_each_pair's_order": {"agree": 1, "disagree": 0, "too_close_to_tell": 2}, "mean_difference": 0.147, "mean_absolute_difference_as_percent_of_the_mean_size": 17.2, "mean_absolute_difference_in_changes_between_members_as_percent_of_their_mean_size": 90.4}, "B2GP-PLYP-D3(BJ) against ωB97M-V": {"on_each_member's_sign": {"agree": 3, "disagree": 0}, "on_each_pair's_order": {"agree": 3, "disagree": 0}, "mean_difference": 0.203, "mean_absolute_difference_as_percent_of_the_mean_size": 15.9, "mean_absolute_difference_in_changes_between_members_as_percent_of_their_mean_size": 32.7}, "CCSD(T) against ωB97M-V": {"on_each_member's_sign": {"agree": 2, "disagree": 0}, "on_each_pair's_order": {"agree": 1, "disagree": 0}, "mean_difference": 0.1, "mean_absolute_difference_as_percent_of_the_mean_size": 8.8, "mean_absolute_difference_in_changes_between_members_as_percent_of_their_mean_size": 12.5}}}, {"quantity": "the threshold at 0 K of dissociative ionisation, in eV", "methods_and_checks": ["A threshold is the least energy that an electron has to bring for the parts at rest, with no barrier or resonance calculated, and a negative one means that the step gives out energy. Single points in PySCF, in a triple-zeta basis with diffuse functions (quadruple zeta for CCSD(T)), on ωB97X-D3(BJ) structures, with a shared spin–orbit shift and, unless the value is vertical, zero-point energy. A member may never have been made. Each ion has the lowest form that any start reached. Other isomers weren't searched for, and may lie lower. The check that follows covers only the members that are marked as within it. On 16 measured thresholds of dissociative ionisation (of halomethanes, three hydrides and three carbonyls), ωB97M-V is off by a mean of 0.25 eV (2.1%), which passes the limit of 3% that was set beforehand, as do its trends."], "members": [{"member": "e⁻ + HfCp2Br → HfCp2⁺ + Br + 2 e⁻", "ωB97M-V": 10.03, "PBE0-D3(BJ)": 10.06, "r²SCAN-D4": 10.18, "B2GP-PLYP-D3(BJ)": 10.2}, {"member": "e⁻ + HfCpBr2 → HfCpBr⁺ + Br + 2 e⁻", "ωB97M-V": 10.97, "PBE0-D3(BJ)": 11.0, "r²SCAN-D4": 11.13, "B2GP-PLYP-D3(BJ)": 11.1, "CCSD(T)": 11.08}, {"member": "e⁻ + HfBr3 → HfBr2⁺ + Br + 2 e⁻", "ωB97M-V": 11.85, "PBE0-D3(BJ)": 11.85, "r²SCAN-D4": 11.98, "B2GP-PLYP-D3(BJ)": 11.88, "CCSD(T)": 11.92}], "agreement": {"margin": 0.05, "all methods": {"on_each_member's_sign": {"agree": 3, "disagree": 0}, "on_each_pair's_order": {"agree": 3, "disagree": 0}}, "PBE0-D3(BJ) against ωB97M-V": {"on_each_member's_sign": {"agree": 3, "disagree": 0}, "on_each_pair's_order": {"agree": 3, "disagree": 0}, "mean_difference": 0.02, "mean_absolute_difference_as_percent_of_the_mean_size": 0.2, "mean_absolute_difference_in_changes_between_members_as_percent_of_their_mean_size": 1.6}, "r²SCAN-D4 against ωB97M-V": {"on_each_member's_sign": {"agree": 3, "disagree": 0}, "on_each_pair's_order": {"agree": 3, "disagree": 0}, "mean_difference": 0.147, "mean_absolute_difference_as_percent_of_the_mean_size": 1.3, "mean_absolute_difference_in_changes_between_members_as_percent_of_their_mean_size": 1.6}, "B2GP-PLYP-D3(BJ) against ωB97M-V": {"on_each_member's_sign": {"agree": 3, "disagree": 0}, "on_each_pair's_order": {"agree": 3, "disagree": 0}, "mean_difference": 0.11, "mean_absolute_difference_as_percent_of_the_mean_size": 1.0, "mean_absolute_difference_in_changes_between_members_as_percent_of_their_mean_size": 7.7}, "CCSD(T) against ωB97M-V": {"on_each_member's_sign": {"agree": 2, "disagree": 0}, "on_each_pair's_order": {"agree": 1, "disagree": 0}, "mean_difference": 0.09, "mean_absolute_difference_as_percent_of_the_mean_size": 0.8, "mean_absolute_difference_in_changes_between_members_as_percent_of_their_mean_size": 4.5}}}, {"quantity": "the threshold at 0 K of dissociative attachment, with the electron on what remains, in eV", "methods_and_checks": ["A threshold is the least energy that an electron has to bring for the parts at rest, with no barrier or resonance calculated, and a negative one means that the step gives out energy. Single points in PySCF, in a triple-zeta basis with diffuse functions (quadruple zeta for CCSD(T)), on ωB97X-D3(BJ) structures, with a shared spin–orbit shift and, unless the value is vertical, zero-point energy. A member may never have been made. Each ion has the lowest form that any start reached. Other isomers weren't searched for, and may lie lower. Thresholds of attachment aren't checked against measurements."], "members": [{"member": "e⁻ + HfCp2Br → HfCp2⁻ + Br", "ωB97M-V": 4.71, "PBE0-D3(BJ)": 4.45, "r²SCAN-D4": 4.42, "B2GP-PLYP-D3(BJ)": 4.71}, {"member": "e⁻ + HfCpBr2 → HfCpBr⁻ + Br", "ωB97M-V": 3.78, "PBE0-D3(BJ)": 3.94, "r²SCAN-D4": 4.0, "B2GP-PLYP-D3(BJ)": 3.92, "CCSD(T)": 3.72}, {"member": "e⁻ + HfBr3 → HfBr2⁻ + Br", "ωB97M-V": 2.93, "PBE0-D3(BJ)": 3.21, "r²SCAN-D4": 3.44, "B2GP-PLYP-D3(BJ)": 3.13, "CCSD(T)": 2.97}], "agreement": {"margin": 0.05, "all methods": {"on_each_member's_sign": {"agree": 3, "disagree": 0}, "on_each_pair's_order": {"agree": 3, "disagree": 0}}, "PBE0-D3(BJ) against ωB97M-V": {"on_each_member's_sign": {"agree": 3, "disagree": 0}, "on_each_pair's_order": {"agree": 3, "disagree": 0}, "mean_difference": 0.06, "mean_absolute_difference_as_percent_of_the_mean_size": 6.1, "mean_absolute_difference_in_changes_between_members_as_percent_of_their_mean_size": 30.3}, "r²SCAN-D4 against ωB97M-V": {"on_each_member's_sign": {"agree": 3, "disagree": 0}, "on_each_pair's_order": {"agree": 3, "disagree": 0}, "mean_difference": 0.147, "mean_absolute_difference_as_percent_of_the_mean_size": 8.9, "mean_absolute_difference_in_changes_between_members_as_percent_of_their_mean_size": 44.9}, "B2GP-PLYP-D3(BJ) against ωB97M-V": {"on_each_member's_sign": {"agree": 3, "disagree": 0}, "on_each_pair's_order": {"agree": 3, "disagree": 0}, "mean_difference": 0.113, "mean_absolute_difference_as_percent_of_the_mean_size": 3.0, "mean_absolute_difference_in_changes_between_members_as_percent_of_their_mean_size": 11.2}, "CCSD(T) against ωB97M-V": {"on_each_member's_sign": {"agree": 2, "disagree": 0}, "on_each_pair's_order": {"agree": 1, "disagree": 0}, "mean_difference": -0.01, "mean_absolute_difference_as_percent_of_the_mean_size": 1.5, "mean_absolute_difference_in_changes_between_members_as_percent_of_their_mean_size": 11.8}}}]}